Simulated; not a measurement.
{"material": "Pm-3m RuAl(110) on Cmce CoGe₂(110)", "family": "joints between two conductors", "design": {"substrate": "CoGe2", "film": "RuAl", "fit": 1}, "method": "One abrupt interface between two stoichiometric slabs in vacuum, at 0 K, with the film strained to the substrate. Indices are on the axes of each space group's standard setting. Each crystal was relaxed beforehand in r²SCAN+rVV10 in VASP. The learned potential PET-MAD ranked its faces and endings, and with D3 chose the arrangement, and but for magnetic metals and some other magnets set the film's thinning and inner displacements and each slab's far face, which DFT holds as they are. r²SCAN+rVV10 in our DFT code (PAW, 480 eV, dipole correction) relaxed up to 6 Å on each side of the interface, and the same atoms of each slab alone, for up to three pairs of endings. The values are those of the pair with the highest work of separation less the cost of its two cuts, which is the potential's less what the bare slabs gain in DFT.", "check_against_measurements": {"summary": "The works were compared with published values for 30 pairs. The 6 pairs of solid elements, whose values rest on estimated surface energies, were 0.27 J/m² off (root mean square), but the 24 of a metal on a carbide, nitride or boride, mostly measured as liquid drops and then raised by 28% (the median by which the solid metals' calculated surface energies exceed their liquids' measured surface tensions), were 1.3 J/m² too high on average, and their differences hardly beat predicting none (1.15 against 1.26 J/m²). The work functions of 41 faces, nearly all of elements, were 0.31 eV off, and 0.11 eV too low on average. Works between other compounds, and the distance, are unchecked. About a fifth of the library was added after this comparison: most of its magnets, ordered alloys and semimetals, every crystal of over 24 atoms, and those with Pr, Nd or a noble gas.", "properties": {"work of separation": {"bar": "missed, with an error in a change of 1.18 J/m², against a bar of 0.45 and 1.44 for predicting no change", "least_change_taken_as_resolved": "1.45 J/m²"}, "contact potential": {"bar": "missed, with an error in a change of 0.41 eV, against a bar of 0.30 and 0.82 for predicting no change", "least_change_taken_as_resolved": "0.45 eV"}}}, "warnings": ["Nothing tests whether the two crystals would react, or whether this interface could be grown. Other faces, endings or oxygen contents can give very different values."], "caution": "Some of these results are doubtful; see the notes after them.", "substrate": {"formula": "CoGe2", "space_group": "Cmce", "lattice_lengths_A": [10.748, 5.582, 5.584], "face": "(110)", "cells_in_the_ending": 1, "outer_planes_before_relaxing": "Co, Ge₂ at 0.6 Å, CoGe at 1.3 Å, CoGe at 2.4 Å", "bare_work_function_eV": 4.63}, "film": {"formula": "RuAl", "space_group": "Pm-3m", "lattice_lengths_A": [2.979, 2.979, 2.979], "face": "(110)", "cells_in_the_ending": 1, "outer_planes_before_relaxing": "RuAl, RuAl at 2.1 Å", "note": "The lattice lengths are the unstrained crystal's, and the bare levels the strained film's.", "bare_work_function_eV": 4.83}, "fit": "8 cells of RuAl(110) on 3 of CoGe₂(110), with [001] along [1-10], in 101.4 Å² and 186 atoms; the film is strained by +1.7% and −0.6% in the plane and −0.3% along its normal", "values": {"work_of_separation_J_per_m2": 3.51, "shortest_distance_across_A": 2.34, "contact_potential_eV": 0.2}, "standard_errors": {"work_of_separation_J_per_m2": 0.17, "contact_potential_eV": 0.03, "shortest_distance_across_A": 0.01}, "definitions": {"work_of_separation_J_per_m2": "The energy to part the interface into two relaxed slabs, with the film still strained.", "shortest_distance_across_A": "The shortest distance between an atom of the substrate and one of the film.", "contact_potential_eV": "The film's work function less the substrate's, on the bare faces that join.", "standard_errors": "Rough allowances for tied endings, a field in a slab, charge in r²SCAN's bands or a semimetal's gap on the k-mesh. They aren't statistical, and leave out the method's own error."}, "search": ["the learned potential PET-MAD, with D3's dispersion, relaxed 30 placings of 3 pairs of endings, and has a work of separation of 3.59 J/m² for this one", "CoGe₂ ends, before relaxing and in one cell of its face, in Co, Ge₂ at 0.6 Å, CoGe at 1.3 Å, CoGe at 2.4 Å", "RuAl ends, before relaxing and in one cell of its face, in RuAl, RuAl at 2.1 Å"], "other_endings": ["in the same DFT with CoGe₂ ending in CoGe, Ge₂ at 0.8 Å, CoGe at 1.5 Å, CoGe at 2.6 Å, which ranks 0.19 J/m² behind: contact potential +0.14 eV and work of separation 3.18 J/m² (its joined cell's furthest atom, of Ge, moved 0.66 Å)", "in the same DFT with CoGe₂ ending in Ge, CoGe at 1.0 Å, Ge₂ at 1.7 Å, CoGe at 2.4 Å, which ranks 0.78 J/m² behind: contact potential +0.19 eV and work of separation 2.72 J/m² (its joined cell's furthest atom, of Ge, moved 0.98 Å)", "another pair of endings ties with the first, in this ranking or in the potential's alone, so its values could have come first"], "bonding": "shortest distance across 2.34 Å (Ru–Ge, the film's atom first); contacts within 1.17 times their covalent radii and 0.7 Å of both atoms' shortest: Ru–Ge 13.8 per nm² at 2.34–2.86 Å, Al–Co 6.9 per nm² at 2.36–2.68 Å, Ru–Co 9.9 per nm² at 2.44–3.01 Å, Al–Ge 5.9 per nm² at 2.52–2.78 Å", "structure": {"cell_A": [[0.0, 6.056, 0.0], [-16.752, 0.0, 0.0], [0.0, 0.0, 38.4]], "symbols": "Ge Ge Co Ge Ge Co Ge Ge Co Ge Ge Co Ge Ge Co Ge Ge Co Ge Ge Co Ge Ge Co Ge Ge Co Ge Ge Co Ge Ge Co Ge Ge Co Ge Ge Co Ge Ge Co Ge Ge Co Ge Ge Co Ge Ge Co Ge Ge Co Ge Ge Co Ge Ge Co Ge Ge Co Ge Ge Co Ge Ge Co Ge Ge Co Ge Ge Co Ge Ge Co Ge Ge Co Ge Ge Co Ge Ge Co Ge Ge Co Ru Al Ru Al Ru Al Ru Al Ru Al Ru Al Ru Al Ru Al Ru Al Ru Al Ru Al Ru Al Ru Al Ru Al Ru Al Ru Al Ru Al Ru Al Ru Al Ru Al Ru Al Ru Al Ru Al Ru Al Ru Al Ru Al Ru Al Ru Al Ru Al Ru Al Ru Al Ru Al Ru Al Ru Al Ru Al Ru Al Ru Al Ru Al Ru Al Ru Al Ru Al Ru Al Ru Al Ru Al Ru Al Ru Al Ru Al Ru Al", "substrate_atoms": 90, "positions_from_the_learned_potential_A": [[-9.72, 0.25, 7.34], [-7.25, 0.58, 7.93], [-11.12, 2.07, 8.33], [-9.75, 3.97, 8.66], [-6.97, 3.94, 8.75], [-11.17, 5.83, 9.43], [-9.26, 1.33, 9.62], [-6.46, 1.8, 10.48], [-8.37, 3.31, 10.69], [-9.77, 5.18, 11.24], [-6.98, 5.2, 11.26], [-8.37, 1.06, 11.85], [-10.28, 2.6, 12.06], [-7.49, 3.07, 12.95], [-11.17, 4.6, 13.16], [-9.77, 0.45, 13.73], [-6.98, 0.46, 13.75], [-11.15, 2.34, 14.34], [-9.26, 3.88, 14.52], [-6.49, 4.37, 15.39], [-8.41, 5.9, 15.69], [-9.78, 1.69, 16.19], [-6.96, 1.68, 16.2], [-8.29, 3.62, 16.76], [-10.26, 5.16, 17.03], [-7.57, 5.61, 18.07], [-11.06, 0.85, 18.32], [-9.77, 2.97, 18.44], [-6.86, 3.09, 18.53], [-11.7, 4.4, 18.74], [-4.13, 0.25, 7.34], [-1.66, 0.58, 7.93], [-5.54, 2.07, 8.33], [-4.16, 3.97, 8.66], [-1.39, 3.94, 8.75], [-5.58, 5.83, 9.43], [-3.67, 1.33, 9.62], [-0.88, 1.8, 10.48], [-2.79, 3.31, 10.69], [-4.19, 5.18, 11.24], [-1.4, 5.2, 11.26], [-2.78, 1.06, 11.85], [-4.7, 2.6, 12.06], [-1.91, 3.07, 12.95], [-5.58, 4.6, 13.16], [-4.19, 0.45, 13.73], [-1.4, 0.46, 13.75], [-5.61, 2.35, 14.3], [-3.69, 3.89, 14.47], [-0.97, 4.42, 15.47], [-2.82, 5.93, 15.63], [-4.25, 1.7, 16.16], [-1.42, 1.78, 16.23], [-2.94, 3.58, 16.71], [-4.76, 5.24, 16.84], [-2.0, 0.3, 18.56], [-5.67, 0.97, 18.12], [-3.99, 2.5, 18.66], [-1.49, 3.56, 18.56], [-3.8, 4.88, 18.79], [-15.3, 0.25, 7.34], [-12.83, 0.58, 7.93], [-16.71, 2.07, 8.33], [-15.33, 3.97, 8.66], [-12.56, 3.94, 8.75], [-16.75, 5.83, 9.43], [-14.84, 1.33, 9.62], [-12.04, 1.8, 10.48], [-13.95, 3.31, 10.69], [-15.36, 5.18, 11.24], [-12.57, 5.2, 11.26], [-13.95, 1.06, 11.85], [-15.86, 2.6, 12.06], [-13.07, 3.07, 12.95], [0.0, 4.6, 13.16], [-15.36, 0.45, 13.73], [-12.56, 0.46, 13.75], [-16.75, 2.4, 14.35], [-14.82, 3.91, 14.57], [-12.01, 4.42, 15.42], [-14.0, 5.93, 15.71], [-15.34, 1.89, 16.23], [-12.47, 1.6, 16.22], [-13.7, 3.56, 16.79], [-15.97, 5.5, 16.9], [-13.44, 5.68, 18.08], [-0.02, 1.54, 18.21], [-15.29, 3.37, 18.55], [-12.8, 2.38, 18.68], [-16.68, 5.18, 18.97], [-16.62, 5.15, 31.06], [-1.96, 0.6, 31.02], [-1.96, 5.14, 28.96], [-16.62, 0.6, 29.0], [-16.62, 5.14, 26.9], [-1.96, 0.6, 26.89], [-1.97, 5.14, 24.81], [-16.62, 0.59, 24.83], [-16.6, 5.14, 22.75], [-1.96, 0.6, 22.72], [-1.93, 5.09, 20.68], [-16.59, 0.66, 20.74], [-12.43, 5.15, 31.06], [-14.52, 0.6, 31.02], [-14.52, 5.14, 28.96], [-12.43, 0.6, 29.0], [-12.43, 5.14, 26.9], [-14.53, 0.6, 26.89], [-14.51, 5.14, 24.8], [-12.42, 0.61, 24.84], [-12.42, 5.18, 22.75], [-14.52, 0.58, 22.67], [-14.45, 5.13, 20.38], [-12.41, 0.56, 20.65], [-8.24, 5.15, 31.06], [-10.34, 0.6, 31.02], [-10.34, 5.14, 28.96], [-8.24, 0.6, 29.0], [-8.24, 5.14, 26.9], [-10.34, 0.6, 26.89], [-10.33, 5.15, 24.8], [-8.24, 0.61, 24.81], [-8.23, 5.17, 22.69], [-10.32, 0.63, 22.71], [-10.29, 5.28, 20.51], [-8.25, 0.69, 20.65], [-4.05, 5.15, 31.06], [-6.15, 0.6, 31.02], [-6.15, 5.14, 28.96], [-4.05, 0.6, 29.0], [-4.05, 5.14, 26.9], [-6.15, 0.6, 26.89], [-6.15, 5.15, 24.79], [-4.06, 0.62, 24.84], [-4.08, 5.16, 22.77], [-6.16, 0.59, 22.67], [-6.26, 5.13, 20.18], [-4.1, 0.5, 20.64], [-16.62, 2.12, 31.06], [-1.96, 3.63, 31.02], [-1.96, 2.12, 28.96], [-16.62, 3.63, 29.0], [-16.62, 2.12, 26.9], [-1.96, 3.63, 26.89], [-1.96, 2.11, 24.82], [-16.62, 3.63, 24.83], [-16.62, 2.09, 22.75], [-1.97, 3.58, 22.75], [-2.03, 2.05, 20.42], [-16.62, 3.58, 20.81], [-12.43, 2.12, 31.06], [-14.52, 3.63, 31.02], [-14.52, 2.12, 28.96], [-12.43, 3.63, 29.0], [-12.43, 2.12, 26.9], [-14.53, 3.63, 26.89], [-14.53, 2.11, 24.8], [-12.43, 3.63, 24.82], [-12.44, 2.1, 22.74], [-14.52, 3.62, 22.67], [-14.51, 2.08, 20.48], [-12.45, 3.68, 20.88], [-8.24, 2.12, 31.06], [-10.34, 3.63, 31.02], [-10.34, 2.12, 28.96], [-8.24, 3.63, 29.0], [-8.24, 2.12, 26.9], [-10.34, 3.63, 26.89], [-10.33, 2.13, 24.81], [-8.24, 3.64, 24.8], [-8.24, 2.13, 22.72], [-10.33, 3.66, 22.72], [-10.39, 2.19, 20.54], [-8.27, 3.63, 20.77], [-4.05, 2.12, 31.06], [-6.15, 3.63, 31.02], [-6.15, 2.12, 28.96], [-4.05, 3.63, 29.0], [-4.05, 2.12, 26.9], [-6.15, 3.63, 26.89], [-6.16, 2.12, 24.8], [-4.06, 3.61, 24.82], [-4.07, 2.08, 22.72], [-6.16, 3.64, 22.68], [-6.1, 2.1, 20.53], [-4.09, 3.7, 20.86]], "relaxed_positions_A": [[-9.72, 0.25, 7.34], [-7.25, 0.58, 7.93], [-11.12, 2.07, 8.33], [-9.75, 3.97, 8.66], [-6.97, 3.94, 8.75], [-11.17, 5.83, 9.43], [-9.26, 1.33, 9.62], [-6.46, 1.8, 10.48], [-8.37, 3.31, 10.69], [-9.77, 5.18, 11.24], [-6.98, 5.2, 11.26], [-8.37, 1.06, 11.85], [-10.28, 2.6, 12.06], [-7.49, 3.07, 12.95], [-11.17, 4.6, 13.16], [-9.77, 0.45, 13.73], [-6.98, 0.46, 13.75], [-11.15, 2.36, 14.37], [-9.26, 3.87, 14.54], [-6.49, 4.35, 15.4], [-8.4, 5.84, 15.72], [-9.76, 1.66, 16.2], [-6.95, 1.65, 16.19], [-8.28, 3.59, 16.81], [-10.25, 5.15, 17.07], [-7.52, 5.55, 18.09], [-11.04, 0.82, 18.41], [-9.78, 2.93, 18.46], [-6.9, 2.99, 18.55], [-11.7, 4.38, 18.78], [-4.13, 0.25, 7.34], [-1.66, 0.58, 7.93], [-5.54, 2.07, 8.33], [-4.16, 3.97, 8.66], [-1.39, 3.94, 8.75], [-5.58, 5.83, 9.43], [-3.67, 1.33, 9.62], [-0.88, 1.8, 10.48], [-2.79, 3.31, 10.69], [-4.19, 5.18, 11.24], [-1.4, 5.2, 11.26], [-2.78, 1.06, 11.85], [-4.7, 2.6, 12.06], [-1.91, 3.07, 12.95], [-5.58, 4.6, 13.16], [-4.19, 0.45, 13.73], [-1.4, 0.46, 13.75], [-5.59, 2.36, 14.31], [-3.68, 3.89, 14.48], [-0.96, 4.4, 15.46], [-2.81, 5.89, 15.65], [-4.23, 1.68, 16.16], [-1.42, 1.75, 16.22], [-2.92, 3.57, 16.75], [-4.74, 5.23, 16.84], [-2.0, 0.26, 18.59], [-5.65, 0.95, 18.15], [-4.0, 2.52, 18.68], [-1.46, 3.5, 18.58], [-3.85, 4.91, 18.83], [-15.3, 0.25, 7.34], [-12.83, 0.58, 7.93], [-16.71, 2.07, 8.33], [-15.33, 3.97, 8.66], [-12.56, 3.94, 8.75], [-16.75, 5.83, 9.43], [-14.84, 1.33, 9.62], [-12.04, 1.8, 10.48], [-13.95, 3.31, 10.69], [-15.36, 5.18, 11.24], [-12.57, 5.2, 11.26], [-13.95, 1.06, 11.85], [-15.86, 2.6, 12.06], [-13.07, 3.07, 12.95], [0.0, 4.6, 13.16], [-15.36, 0.45, 13.73], [-12.56, 0.46, 13.75], [-16.74, 2.42, 14.37], [-14.81, 3.92, 14.56], [-12.01, 4.4, 15.44], [-14.0, 5.88, 15.75], [-15.36, 1.85, 16.23], [-12.47, 1.57, 16.23], [-13.73, 3.52, 16.8], [-15.96, 5.46, 16.92], [-13.46, 5.63, 18.12], [-0.05, 1.49, 18.26], [-15.28, 3.3, 18.56], [-12.78, 2.37, 18.7], [-16.64, 5.14, 19.01], [-16.6, 5.13, 31.12], [-1.94, 0.59, 31.08], [-1.94, 5.13, 29.02], [-16.6, 0.58, 29.06], [-16.6, 5.13, 26.96], [-1.94, 0.59, 26.95], [-1.95, 5.12, 24.86], [-16.6, 0.56, 24.88], [-16.58, 5.11, 22.78], [-1.94, 0.57, 22.75], [-1.92, 5.05, 20.69], [-16.59, 0.63, 20.79], [-12.41, 5.13, 31.12], [-14.51, 0.59, 31.08], [-14.51, 5.13, 29.02], [-12.41, 0.58, 29.06], [-12.41, 5.13, 26.96], [-14.51, 0.59, 26.95], [-14.49, 5.12, 24.84], [-12.41, 0.59, 24.89], [-12.4, 5.16, 22.8], [-14.51, 0.55, 22.71], [-14.46, 5.1, 20.42], [-12.39, 0.54, 20.7], [-8.23, 5.13, 31.12], [-10.32, 0.59, 31.08], [-10.32, 5.13, 29.02], [-8.22, 0.58, 29.06], [-8.22, 5.13, 26.96], [-10.32, 0.59, 26.95], [-10.31, 5.13, 24.85], [-8.23, 0.59, 24.86], [-8.21, 5.16, 22.74], [-10.3, 0.6, 22.75], [-10.28, 5.26, 20.55], [-8.22, 0.67, 20.69], [-4.04, 5.13, 31.12], [-6.13, 0.59, 31.08], [-6.13, 5.13, 29.02], [-4.04, 0.58, 29.06], [-4.04, 5.13, 26.96], [-6.13, 0.59, 26.95], [-6.14, 5.13, 24.84], [-4.04, 0.6, 24.89], [-4.06, 5.15, 22.82], [-6.15, 0.58, 22.71], [-6.22, 5.14, 20.25], [-4.09, 0.49, 20.7], [-16.6, 2.1, 31.12], [-1.94, 3.61, 31.08], [-1.94, 2.1, 29.02], [-16.6, 3.61, 29.06], [-16.6, 2.1, 26.96], [-1.94, 3.61, 26.95], [-1.94, 2.08, 24.86], [-16.6, 3.62, 24.87], [-16.6, 2.07, 22.8], [-1.96, 3.57, 22.79], [-2.02, 2.03, 20.47], [-16.61, 3.53, 20.85], [-12.41, 2.1, 31.12], [-14.51, 3.61, 31.08], [-14.51, 2.1, 29.02], [-12.41, 3.61, 29.06], [-12.41, 2.1, 26.96], [-14.51, 3.61, 26.95], [-14.51, 2.1, 24.84], [-12.41, 3.61, 24.86], [-12.42, 2.07, 22.77], [-14.5, 3.6, 22.71], [-14.49, 2.05, 20.52], [-12.42, 3.66, 20.93], [-8.23, 2.1, 31.12], [-10.32, 3.61, 31.08], [-10.32, 2.1, 29.02], [-8.22, 3.61, 29.06], [-8.22, 2.1, 26.96], [-10.32, 3.61, 26.95], [-10.32, 2.11, 24.85], [-8.23, 3.62, 24.85], [-8.22, 2.11, 22.76], [-10.31, 3.65, 22.76], [-10.35, 2.16, 20.6], [-8.25, 3.62, 20.82], [-4.04, 2.1, 31.12], [-6.13, 3.61, 31.08], [-6.13, 2.1, 29.02], [-4.04, 3.61, 29.06], [-4.04, 2.1, 26.96], [-6.13, 3.61, 26.95], [-6.14, 2.1, 24.84], [-4.04, 3.59, 24.86], [-4.05, 2.06, 22.75], [-6.14, 3.63, 22.72], [-6.09, 2.1, 20.58], [-4.08, 3.7, 20.91]], "largest_force_eV_per_A": 0.038}, "notes_on_the_results": {"warnings": ["The joined cell has rearranged, moving an atom of Co in CoGe₂ by 1.8 Å, and another search could end elsewhere.", "Alone, the slab of CoGe₂ has rearranged, moving an atom of Co by 3.1 Å. Its bare levels are that slab's, and the work is measured against it."]}, "run_times": ["structure search with the learned potential PET-MAD and D3 (186 atoms): 395 s on 16 vCPUs (AMD EPYC).", "r²SCAN+rVV10 relaxation of a slab in our DFT code, 7 runs (90 to 186 atoms): 93 to 1,426 s each on 16 vCPUs (AMD EPYC, Intel Xeon).", "r²SCAN+rVV10 single point of a slab in our DFT code, 3 runs (186 atoms): 222 to 557 s each on 60 vCPUs (AMD EPYC).", "r²SCAN+rVV10 single point of a slab in our DFT code, 4 runs (90 to 96 atoms): 101 to 199 s each on 16 vCPUs (AMD EPYC, Intel Xeon)."]}